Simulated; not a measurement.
{"formula": "Cu2NiBS4", "space_group": "I-4", "property": "electric field gradients and quadrupole couplings", "method": {"name": "r²SCAN", "program": "our DFT code", "known_error": "In our tests on 74 crystals, none a known magnet or with a U, 83 quadrupole couplings lay typically 10% from the measured ones, but small ones can be far off, and in four salts with nearly degenerate d orbitals Fe's Mössbauer splittings were mostly 1.6 to 3 times too large."}, "notes": ["The gradients are for atoms at rest. Vzz is the tensor's principal value of largest size. A coupling is the size of eQVzz/h, for the isotope's tabulated quadrupole moment Q (Stone, IAEA, INDC(NDS)-0833, 2021). A site's number counts its element's sites in the structure's order.", "The gradient at Ni is less sure than the known error says. In our repeats of gradients over 0.3 × 10²¹ V/m² that passed our other checks, our DFT code's and VASP's sizes differed by over a quarter at 17 of 48 sites of Ni and 12 of 44 of Ir, against 4% of all others.", "The gradients are those of the magnetic state, whose order, uneven filling of the orbitals or slight distortion can give a site a gradient or an asymmetry that the structure's symmetry forbids. Where it makes a site's atoms differ, the largest is given. An NQR line leaves out the hyperfine field of that order, which would split it.", "The remaining notes are on the crystal's structure and ground state.", "A non-collinear magnetic order, of which none was calculated, may be lower.", "Without a U, r²SCAN can turn an insulating sulfide or selenide with moments into a metal, as r²SCAN did GaV₄S₈ in our tests, though most such metals had no gap in HSE06 either.", "r²SCAN can give a metal moments that are too large, or that the real one lacks, and can choose the wrong order."], "caution": "Some of these results are doubtful; see the notes after them.", "values": {"sites": {"Cu1": {"Vzz_1e21_V_per_m2": 0.32, "asymmetry": 0.0, "Vzz_axis": "along c", "isotope": "63Cu", "quadrupole_coupling_size_MHz": 1.72, "highest_NQR_line_MHz": 0.861}, "Cu2": {"Vzz_1e21_V_per_m2": 0.17, "asymmetry": 0.0, "Vzz_axis": "along c", "isotope": "63Cu", "quadrupole_coupling_size_MHz": 0.879, "highest_NQR_line_MHz": 0.44}, "Ni": {"Vzz_1e21_V_per_m2": -0.48, "asymmetry": 0.0, "isotope": "61Ni", "quadrupole_coupling_size_MHz": 1.88, "highest_NQR_line_MHz": 0.94}, "B": {"Vzz_1e21_V_per_m2": -0.03}, "S": {"Vzz_1e21_V_per_m2": 7.15, "asymmetry": 0.36, "isotope": "33S", "quadrupole_coupling_size_MHz": 12.0, "highest_NQR_line_MHz": 6.13}}}, "structure": {"cell": {"a": 5.02, "c": 9.869}, "sites": [["Cu", "2a", 0, 0, 0], ["Cu", "2c", 0, 0.5, 0.25], ["Ni", "2b", 0, 0, 0.5], ["B", "2d", 0, 0.5, 0.75], ["S", "8g", 0.217, 0.2749, 0.6354]], "relaxed_in": "r²SCAN", "starting_structure": "a calculated one from the Alexandria database"}, "ground_state": {"method": "r²SCAN", "program": "our DFT code", "energy_above_hull_meV_per_atom": 5, "magnetic_order": "antiferromagnetic"}, "notes_on_the_results": {"notes": ["By Löwdin's projections, Cu1's d orbitals hold 9.69 electrons, and dxy + dx²−y² − (dxz + dyz)/2 − dz² is +0.04, with z along the axis of Vzz; Cu2's d orbitals hold 9.69 electrons, and dxy + dx²−y² − (dxz + dyz)/2 − dz² is −0.11, with z along the axis of Vzz. These counts move charge from anions to cations, so they compare only between sites with like neighbours, and to about 0.03 electron. A positive imbalance makes Vzz more positive, but uneven p orbitals, which aren't counted, often outweigh it.", "At Ni, B and S, a coarser mesh of k-points may change the gradient by up to a quarter, or by 0.04 × 10²¹ V/m² where it is small.", "At B the asymmetry comes out as 0.00, and 11B's coupling and highest NQR line as 0.032 and 0.016 MHz. Only Vzz is given as a value, and it shows only that the gradient is near zero, since in a metal so small a one may be mostly the k-mesh's noise."]}, "run_times": {"this_property": ["Our DFT code, r²SCAN single point with electric field gradients, 2 runs (16 atoms, spin-polarised): 57 s (392 k-points) and 2.1 min (810 k-points) on 16 vCPUs (AMD EPYC).", "Our DFT code, r²SCAN single point (16 atoms, 392 k-points, spin-polarised): 73 s on 16 vCPUs (AMD EPYC).", "Together these used 69 vCPU-minutes."]}}